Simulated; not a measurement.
{"formula": "Nd2Ti2O5S2", "space_group": "I4/mmm", "property": "band gap under pressure", "method": {"name": "r²SCAN, from cells of slightly less and more volume with the shape and atoms relaxed, at 0 K", "program": "our DFT code", "known_error": "In our tests of r²SCAN on nine mostly stiff crystals without moments, the gap's dE/d ln V was on average 1.0 eV from the measured one and its dE/dP 7 meV per GPa, though a soft crystal's error per GPa can be many times that; none of those tests used our PAW files with 4f in the core."}, "notes": ["With 4f held in the core, the band edges are those of the other electrons, and the real crystal may have a 4f level between them.", "The remaining notes are on the crystal's structure and ground state.", "Nd is calculated as trivalent, with its 4f electrons held in the core, so their moment and levels are left out. Its PAW file is pslibrary's, regenerated with an added f projector that was set by agreement with VASP.", "The gap in r²SCAN is typically 20 to 30% too narrow, by our tests."], "caution": "Some of these results are doubtful; see the notes after them.", "values": {"gap_slope_with_pressure_meV_per_GPa": 4.2, "gap_slope_with_log_volume_eV": -0.56, "least_direct_gap_slope_with_log_volume_eV": -0.56, "hydrostatic_bulk_modulus_GPa": 133}, "structure": {"cell": {"a": 3.847, "c": 23.306}, "sites": [["Nd", "4e", 0, 0, 0.3349], ["Ti", "4e", 0, 0, 0.0769], ["O", "2a", 0, 0, 0], ["O", "8g", 0, 0.5, 0.0958], ["S", "4e", 0, 0, 0.2032]], "relaxed_in": "r²SCAN", "starting_structure": "a measured one from the Crystallography Open Database"}, "ground_state": {"method": "r²SCAN", "program": "our DFT code", "energy_above_hull_meV_per_atom": 0, "band_gap_eV": 1.2, "magnetic_order_without_4f_moments": "none"}, "notes_on_the_results": {"notes": ["With 2% less and more volume (steps of 0.02 in ln V), and the shape and atoms relaxed, the pressure changes by +2.84 and −2.48 GPa, which is a bulk modulus of 133 GPa. Each 1% of volume changes a by 0.23% and c by 0.54%.", "The r²SCAN gap changes by +15 meV when squeezed and by −7 meV when stretched, so dE/d ln V is −0.56 eV and dE/dP is 4.2 meV per GPa. The two sides differ, so that slope is rough.", "The gap stays direct, so the least direct gap has nearly the same slope.", "A slope of under 1 eV in the volume is within the method's error, so even its sign is unsure."]}, "run_times": {"this_property": ["Our DFT code, r²SCAN relaxation in a fixed cell, 5 runs (11 atoms, 256 k-points): from 8 s (2 steps) to 16 s (5 steps) on 16 vCPUs (AMD EPYC), summing to 59 s.", "Our DFT code, r²SCAN single point with band energies, 3 runs (11 atoms, 49 k-points, bands at 29 k-points): 9 to 10 s each on 4 vCPUs (AMD EPYC), summing to 28 s.", "Together these used 18 vCPU-minutes."]}}